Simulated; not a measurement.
{"material": "amorphous SiO₂/largely crystalline HfO₂ with an oxide layer of 50% In and 50% Th", "family": "dipole layers between amorphous silica and largely crystalline hafnia", "design": {"dopant": "Th", "codopant": "In", "share": 50}, "added_cations_1e14_per_cm2": {"In": 3.63, "Th": 3.63}, "method": "Learned potentials made this structure. NEP89 quenched the two films, and PET-MAD relaxed them, and then, with every mass set to 25 u, melted the middle of the stack at 5000 K, held it at 3200 K for 4.5 ps, cooled it to 1400 K in 9 ps and then to 100 K, and relaxed it. r²SCAN at 500 eV (PAW, Γ point, dipole correction) then relaxed it for up to 12 steps, towards 0.12 eV/Å. Atoms tagged 0 stayed where the potentials put them, and those tagged 2 moved as one body. The undoped stacks' and crystalline oxides' values were calculated beforehand in the DFT code, with the same PAW files. A threshold shift is the vacuum step of a blank, which is the same stack with a layer of HfO₂, less this stack's.", "check_against_measurements": "This method missed its check: for six elements, differences between mean shifts were 0.32 V off, where 0.25 was allowed and predicting no change gives 0.44. That supports a large change's direction, and not its size. The other quantities are unchecked. No measured shift was compared for In. No measured shift was compared for Th.", "limits": "There is no silicon channel, gate metal or fixed charge, and the layer was put at the interface by hand. The potentials have no explicit long-range electrostatics. PET-MAD's energies favour large dipoles more than r²SCAN's do, so it probably exaggerates differences between layers. The slab's free faces can set its gap. The melt's height is fixed by an assumed volume for each oxide, which the added thickness mostly repeats.", "note": "This is one small glass. Its step scatters from glass to glass by 0.6 to 1.2 V, depending on the layer, so only the mean of many is a prediction. A state's shares are as the DFT code divides it among the atoms, and another division would give other shares.", "zero_of_the_shifts": "The blank only adds HfO₂ to HfO₂, which should shift nothing, yet its vacuum step lies 0.26 ± 0.05 V from that of the stack with no layer, for an unknown cause. So the zero of these shifts is unsure by about that much, and those from the blank were mostly more negative than the measured ones. This layer's mean shift is negative from the blank and positive from the stack with no layer, so the calculation doesn't show which way it moves a threshold.", "threshold_shift_of_all_cells_V": {"mean": -0.2, "standard_error": 0.065, "cells": 126, "mean_from_the_stack_with_no_layer": 0.063}, "r2SCAN": {"vacuum_step_hafnia_less_silica_eV": -0.029, "slab_gap_eV": 2.89, "highest_filled_state_shares": {"O": 0.95, "Si": 0.0, "Hf": 0.04, "Th": 0.0, "In": 0.0}, "lowest_empty_state_shares": {"O": 0.52, "Si": 0.41, "Hf": 0.02, "Th": 0.01, "In": 0.04}, "threshold_shift_V": -1.564, "largest_force_left_eV_per_angstrom": 0.102, "dopants": {"In": {"effective_coordination_number": 4.87, "oxygen_bond_angstrom": 2.112, "share_of_its_oxygens_on_Si": 0.28, "share_of_its_oxygens_on_Hf": 0.5}, "Th": {"effective_coordination_number": 6.16, "oxygen_bond_angstrom": 2.353, "share_of_its_oxygens_on_Si": 0.1, "share_of_its_oxygens_on_Hf": 0.71}}, "Si_O_Si_bridges": 44, "oxygens_on_one_Si": 7, "O_O_bonds": 0}, "structure_from_the_learned_potentials": {"cell_angstrom": [10.5, 10.5, 29.0], "elements": "O O O Si O Si O Si O O O Si Si O Si O Si O O Si O O O Si Si O O O Si Si O Si O Si O Si O Si O Si O O Si O Si O O O O Si O O O O O O O O O O Si O Si O Si O O O O O Si O O O O O Hf O Hf Hf Hf Hf O O O O Hf O O Hf O O Hf O O Hf O O Hf O O O Hf O O O O Hf O Hf Hf O O O Hf O Hf O Hf O Hf O O Hf O O O O O O O O O O Hf Hf O Hf O Hf O O Hf O O Th O O O O O O O Th O In In Th In O O In Th O O O", "tags": "0001011001011100000101101101110001101010100110110100101011000011010100011111211122112121222222122211211121212212221112121112222121121121221221121111111111111111111111", "positions_angstrom": [[5.747, 2.725, 7.487], [1.735, 3.892, 5.519], [0.318, 4.396, 7.665], [6.285, 3.052, 8.962], [6.294, 5.914, 7.347], [4.656, 3.452, 11.464], [1.24, 3.972, 10.145], [0.259, 4.372, 6.038], [9.318, 0.576, 5.257], [7.89, 5.527, 12.199], [5.131, 6.697, 5.252], [10.348, 8.611, 11.743], [0.474, 5.031, 9.195], [0.653, 2.044, 11.828], [8.843, 1.992, 5.917], [10.344, 5.91, 5.634], [7.461, 5.685, 8.449], [9.013, 8.357, 5.897], [1.593, 8.544, 7.621], [6.063, 9.032, 11.304], [6.5, 4.325, 5.296], [5.503, 8.863, 9.844], [0.26, 9.073, 15.45], [5.953, 2.95, 5.898], [1.563, 7.96, 9.156], [6.3, 0.455, 14.678], [3.918, 0.04, 8.484], [9.665, 5.495, 10.101], [0.784, 7.759, 14.657], [4.186, 8.941, 8.824], [9.634, 3.344, 5.427], [9.035, 6.769, 6.099], [1.346, 0.962, 8.289], [1.597, 3.377, 11.641], [5.791, 2.371, 12.066], [6.416, 5.857, 5.718], [0.572, 8.574, 10.275], [2.049, 9.017, 6.138], [6.867, 1.748, 9.741], [10.226, 0.905, 8.32], [7.302, 6.523, 9.831], [4.352, 7.884, 7.59], [3.193, 3.701, 6.247], [1.374, 6.373, 9.02], [8.504, 6.287, 10.955], [0.735, 9.336, 5.281], [3.021, 8.361, 9.765], [8.454, 1.795, 11.946], [9.304, 1.963, 7.486], [6.972, 1.529, 11.342], [8.743, 6.346, 7.672], [9.842, 10.011, 7.593], [1.396, 4.387, 12.857], [4.4, 3.028, 5.334], [8.953, 7.792, 11.463], [3.531, 5.275, 6.728], [5.107, 3.661, 9.895], [4.708, 4.8, 12.307], [7.236, 1.981, 5.582], [2.794, 10.474, 6.246], [9.833, 9.723, 5.993], [7.792, 6.409, 5.144], [9.894, 1.144, 11.44], [10.326, 2.5, 14.823], [3.943, 6.858, 6.354], [9.751, 0.972, 9.844], [7.516, 4.09, 8.766], [0.669, 8.001, 13.005], [2.828, 7.73, 5.54], [3.059, 2.506, 7.369], [2.815, 0.906, 7.598], [6.734, 10.415, 11.597], [5.194, 9.212, 16.322], [9.266, 0.202, 19.579], [3.157, 2.841, 11.52], [9.176, 7.908, 20.127], [0.474, 5.551, 23.426], [0.458, 5.21, 18.25], [6.214, 8.969, 14.705], [0.536, 1.315, 19.674], [2.225, 8.216, 22.321], [7.473, 5.552, 23.426], [7.889, 8.259, 15.28], [7.135, 10.46, 18.009], [7.474, 6.804, 21.842], [5.853, 2.974, 16.432], [9.223, 8.215, 22.324], [5.752, 2.678, 20.072], [7.472, 4.08, 22.038], [5.72, 2.964, 22.328], [0.472, 9.331, 22.038], [9.222, 4.404, 23.853], [7.475, 0.3, 23.432], [7.471, 1.554, 21.85], [2.331, 5.376, 19.833], [0.473, 0.299, 23.432], [5.728, 9.653, 23.854], [2.223, 4.402, 23.856], [9.331, 3.947, 18.595], [5.677, 0.135, 19.983], [7.476, 9.333, 22.035], [5.659, 7.933, 20.096], [7.48, 6.578, 19.724], [7.672, 2.604, 18.185], [5.718, 1.596, 23.805], [9.243, 4.161, 16.506], [2.222, 6.844, 23.794], [0.434, 6.639, 19.722], [5.723, 6.847, 23.796], [3.972, 5.552, 23.424], [2.188, 4.02, 18.352], [3.97, 4.079, 22.036], [9.221, 9.651, 23.856], [9.225, 1.594, 23.805], [5.659, 9.183, 18.438], [0.51, 7.902, 18.153], [3.644, 6.428, 16.235], [2.221, 1.592, 23.807], [7.475, 1.222, 19.697], [5.721, 4.406, 23.85], [3.908, 1.282, 19.785], [3.887, 2.58, 18.155], [2.242, 2.733, 20.15], [2.221, 2.962, 22.331], [0.473, 6.804, 21.841], [3.974, 6.804, 21.841], [2.226, 9.65, 23.852], [4.177, 5.168, 17.919], [9.226, 6.845, 23.798], [2.202, 0.191, 20.057], [0.539, 2.721, 18.197], [0.473, 1.552, 21.849], [2.269, 7.864, 20.209], [2.623, 1.063, 15.354], [9.221, 2.964, 22.33], [4.005, 6.484, 19.722], [3.97, 1.553, 21.849], [5.726, 8.216, 22.322], [9.072, 0.63, 16.279], [3.975, 0.299, 23.432], [3.978, 9.332, 22.038], [9.27, 2.651, 20.216], [5.782, 3.845, 18.387], [0.473, 4.079, 22.039], [9.166, 5.414, 19.987], [8.237, 6.146, 16.075], [0.805, 0.122, 17.831], [2.369, 4.74, 16.217], [10.387, 6.392, 15.013], [7.328, 7.763, 18.02], [5.313, 6.689, 15.047], [7.46, 5.158, 18.079], [3.952, 10.408, 18.156], [4.522, 1.129, 16.188], [7.37, 4.651, 14.763], [2.195, 9.167, 18.528], [6.187, 5.617, 13.348], [9.24, 9.344, 17.701], [0.64, 0.733, 15.695], [2.318, 7.404, 15.134], [5.734, 5.376, 19.908], [0.795, 4.35, 14.834], [8.024, 2.426, 15.594], [10.013, 10.162, 12.097], [3.78, 7.655, 17.956], [5.885, 8.164, 12.595]]}, "structure_after_r2SCAN": {"cell_angstrom": [10.5, 10.5, 29.0], "elements": "O O O Si O Si O Si O O O Si Si O Si O Si O O Si O O O Si Si O O O Si Si O Si O Si O Si O Si O Si O O Si O Si O O O O Si O O O O O O O O O O Si O Si O Si O O O O O Si O O O O O Hf O Hf Hf Hf Hf O O O O Hf O O Hf O O Hf O O Hf O O Hf O O O Hf O O O O Hf O Hf Hf O O O Hf O Hf O Hf O Hf O O Hf O O O O O O O O O O Hf Hf O Hf O Hf O O Hf O O Th O O O O O O O Th O In In Th In O O In Th O O O", "tags": "0001011001011100000101101101110001101010100110110100101011000011010100011111211122112121222222122211211121212212221112121112222121121121221221121111111111111111111111", "positions_angstrom": [[5.747, 2.725, 7.487], [1.735, 3.892, 5.519], [0.318, 4.396, 7.665], [6.352, 2.984, 8.946], [6.294, 5.914, 7.347], [4.634, 3.063, 11.372], [1.331, 3.883, 9.999], [0.259, 4.372, 6.038], [9.318, 0.576, 5.257], [8.07, 5.428, 12.122], [5.131, 6.697, 5.252], [10.432, 8.513, 11.622], [0.568, 5.013, 9.165], [0.686, 1.916, 11.594], [8.843, 1.992, 5.917], [10.344, 5.91, 5.634], [7.461, 5.685, 8.449], [9.013, 8.357, 5.897], [1.593, 8.544, 7.621], [6.347, 8.767, 10.993], [6.5, 4.325, 5.296], [5.601, 8.815, 9.615], [0.627, 8.666, 15.039], [5.953, 2.95, 5.898], [1.617, 7.931, 9.13], [6.689, 0.11, 14.152], [3.918, 0.04, 8.484], [9.756, 5.495, 10.029], [1.067, 7.332, 14.263], [4.196, 8.947, 8.8], [9.634, 3.344, 5.427], [9.035, 6.769, 6.099], [1.346, 0.962, 8.289], [1.673, 3.19, 11.449], [5.749, 1.923, 11.888], [6.416, 5.857, 5.718], [0.528, 8.573, 10.108], [2.049, 9.017, 6.138], [7.009, 1.675, 9.634], [10.226, 0.905, 8.32], [7.341, 6.522, 9.839], [4.352, 7.884, 7.59], [3.193, 3.701, 6.247], [1.489, 6.338, 8.992], [8.611, 6.252, 10.901], [0.735, 9.336, 5.281], [3.052, 8.365, 9.766], [8.475, 1.635, 11.948], [9.304, 1.963, 7.486], [7.064, 1.264, 11.205], [8.743, 6.346, 7.672], [9.842, 10.011, 7.593], [1.546, 4.206, 12.646], [4.4, 3.028, 5.334], [8.982, 7.772, 11.381], [3.531, 5.275, 6.728], [5.169, 3.517, 9.892], [4.632, 4.311, 12.355], [7.236, 1.981, 5.582], [2.794, 10.474, 6.246], [9.833, 9.723, 5.993], [7.792, 6.409, 5.144], [9.926, 1.001, 11.413], [10.57, 2.007, 14.273], [3.943, 6.858, 6.354], [9.691, 0.838, 9.821], [7.516, 4.09, 8.766], [0.869, 7.696, 12.631], [2.828, 7.73, 5.54], [3.059, 2.506, 7.369], [2.815, 0.906, 7.598], [7.085, 10.127, 11.25], [5.502, 8.822, 15.74], [9.585, -0.281, 18.986], [3.149, 2.478, 11.255], [9.494, 7.411, 19.508], [0.803, 5.046, 22.811], [0.798, 4.703, 17.687], [6.634, 8.639, 14.221], [0.856, 0.823, 19.075], [2.554, 7.71, 21.707], [7.802, 5.046, 22.811], [8.278, 7.882, 14.81], [7.458, 9.977, 17.426], [7.804, 6.298, 21.228], [6.118, 2.436, 15.882], [9.552, 7.709, 21.71], [6.079, 2.173, 19.462], [7.801, 3.574, 21.424], [6.05, 2.459, 21.713], [0.802, 8.825, 21.424], [9.551, 3.898, 23.239], [7.804, -0.206, 22.817], [7.8, 1.048, 21.236], [2.676, 4.883, 19.253], [0.803, -0.207, 22.818], [6.057, 9.147, 23.239], [2.552, 3.896, 23.241], [9.657, 3.463, 17.988], [5.995, -0.363, 19.393], [7.805, 8.827, 21.42], [5.985, 7.44, 19.489], [7.8, 6.079, 19.125], [8.006, 2.128, 17.579], [6.047, 1.09, 23.19], [9.607, 3.759, 15.884], [2.551, 6.338, 23.179], [0.76, 6.144, 19.122], [6.052, 6.341, 23.181], [4.301, 5.046, 22.809], [2.518, 3.516, 17.801], [4.299, 3.573, 21.421], [9.55, 9.145, 23.242], [9.554, 1.088, 23.19], [5.986, 8.714, 17.857], [0.84, 7.396, 17.562], [3.936, 5.934, 15.728], [2.55, 1.086, 23.192], [7.801, 0.736, 19.088], [6.05, 3.9, 23.235], [4.217, 0.769, 19.196], [4.186, 2.073, 17.565], [2.551, 2.229, 19.546], [2.55, 2.456, 21.716], [0.802, 6.298, 21.226], [4.303, 6.299, 21.226], [2.555, 9.144, 23.237], [4.52, 4.673, 17.352], [9.555, 6.339, 23.183], [2.521, -0.312, 19.488], [0.862, 2.226, 17.558], [0.802, 1.046, 21.234], [2.602, 7.368, 19.601], [2.871, 0.682, 14.708], [9.55, 2.458, 21.715], [4.346, 5.986, 19.138], [4.299, 1.047, 21.234], [6.055, 7.71, 21.707], [9.387, 0.128, 15.732], [4.305, -0.207, 22.817], [4.307, 8.826, 21.423], [9.611, 2.17, 19.598], [6.107, 3.345, 17.802], [0.802, 3.573, 21.424], [9.478, 4.916, 19.371], [8.409, 5.68, 15.48], [1.145, -0.344, 17.285], [2.671, 4.252, 15.727], [10.611, 6.032, 14.61], [7.644, 7.269, 17.414], [5.706, 6.223, 14.713], [7.769, 4.66, 17.471], [4.257, 9.914, 17.575], [4.744, 0.696, 15.616], [7.573, 4.021, 14.269], [2.509, 8.675, 17.938], [6.297, 5.081, 13.067], [9.562, 8.848, 17.133], [0.933, 0.312, 15.191], [2.611, 6.922, 14.623], [6.072, 4.874, 19.33], [0.924, 3.916, 14.596], [8.304, 1.898, 15.012], [10.128, 10.04, 12.094], [4.111, 7.174, 17.364], [6.054, 7.913, 12.26]]}, "run_times": ["melt and quench of 2 cells with the learned potential PET-MAD, 64 runs (166 atoms): 2,127 to 7,478 s each on 4 vCPUs (AMD EPYC, Intel Xeon).", "r²SCAN relaxation, 128 runs (166 atoms): 109 to 1,569 s each on 16 vCPUs (AMD EPYC, Intel Xeon).", "HSE06 single point, 4 runs (166 atoms): 486 to 1,029 s each on 16 vCPUs (AMD EPYC, Intel Xeon)."]}